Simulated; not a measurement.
{"formula": "MgMn2(PO4)2", "space_group": "P1", "property": "relaxed structure and formation energy", "method": {"name": "r²SCAN+U (U = 1.7 eV on Mn)", "program": "dft", "known_error": "On oxides and halides with a U in our tests, it missed measured formation enthalpies by 0.03 eV per atom and volumes by 1% on average. Its competing phases and elements may have used any of our builds. Put on one zero, their energies agreed within 0.13 meV per atom in nine of ten, but about one magnetic run in fifty ended in another state."}, "notes": ["The hull is built from a list of measured and predicted phases of these elements, in the same method. Most of those were relaxed by a learned potential and then loosely by DFT, which in a few left the potential's cell as it was.", "The energies of the metals with a U, and of O₂, F₂ and Cl₂, each have a shift that is fitted to measured formation enthalpies.", "A label such as Mn1 counts that element's sites, in the structure's order.", "The formation energy is relative to hcp Mg, Mn's fitted energy, black P (measured enthalpies usually start from red P or else from white P, which lies higher) and O₂'s fitted energy.", "In our tests on oxides of divalent Mn or Ni, the gap in r²SCAN with a U was mostly too narrow, by up to 1.8 eV.", "r²SCAN+U can choose the wrong magnetic order, or give one to a crystal that really has none."], "caution": "Some of these results are doubtful; see the notes after them.", "values": {"formation_energy_eV_per_atom": -2.567, "energy_above_hull_meV_per_atom": 36, "band_gap_eV": 3.87, "gap_is_direct": true, "least_direct_gap_eV": 3.87, "density_g_per_cm3": 3.27, "volume_Å3_per_atom": 12.67, "magnetic_order": "ferrimagnetic", "kind_of_order_is_decided_in_this_method": true, "net_moment_μB_per_formula_unit": 0.0, "dimensions_of_bonding": 3, "is_polar": true, "nearest_neighbours_Å": {"P–O": 1.51, "Mg–O": 1.95, "Mn–O": 2.04}, "neighbours": {"Mg": "5 O at 1.95 to 2.15 Å [distorted MgO₅ square pyramid]", "Mn1 and Mn2": "5 O at 2.04 to 2.29 Å [distorted MnO₅ square pyramid]", "P1 and P2": "4 O at 1.51 to 1.56 Å", "O1, O4, O5 and O7": "1 P at 1.54 to 1.56 Å, 1 Mg at 2.01 to 2.15 Å and 1 Mn at 2.04 to 2.27 Å", "O2": "1 P at 1.51 Å and 1 Mg at 1.95 Å", "O3, O6 and O8": "1 P at 1.54 to 1.55 Å and 2 Mn at 2.09 to 2.29 Å"}, "shortest_distances_of_other_pairs_Å": {"Mg–Mn": 3.59, "Mn–Mn": 3.71}, "lowest_mixture_of_other_formulas": [{"formula": "Mn3(PO4)2", "space_group": "P2_1/c", "share_of_atoms": 0.667, "formation_energy_eV_per_atom": -2.431, "structure_is_from": "the Materials Project"}, {"formula": "Mg3(PO4)2", "space_group": "P2_1/c", "share_of_atoms": 0.333, "formation_energy_eV_per_atom": -2.946, "structure_is_from": "the Materials Project"}], "energy_above_that_mixture_meV_per_atom": 36}, "structure": {"cell": {"a": 5.113, "b": 4.903, "c": 7.689, "alpha": 83.9, "beta": 81.21, "gamma": 59.88}, "sites": [["Mg", "1a", 0, 0, 0], ["Mn", "1a", 0.3492, 0.3892, 0.3458], ["Mn", "1a", 0.6264, 0.6882, 0.657], ["P", "1a", 0.4183, 0.2731, 0.9305], ["P", "1a", 1.0076, 1.0091, 0.436], ["O", "1a", 0.1227, 0.8998, 0.2447], ["O", "1a", 0.1146, 0.5754, 0.9393], ["O", "1a", 0.2449, 0.7429, 0.5455], ["O", "1a", 0.3721, 0.011, 0.8695], ["O", "1a", 0.5464, 0.174, 0.1119], ["O", "1a", 0.6935, 0.032, 0.4899], ["O", "1a", 0.6863, 0.2899, 0.8147], ["O", "1a", 0.9773, 0.3335, 0.4557]], "relaxed_in": "r²SCAN+U (U = 1.7 eV on Mn)", "before_relaxation": {"source": "a calculated one from the Materials Project", "space_group": "P1", "cell": {"a": 5.086, "b": 5.126, "c": 8.223, "alpha": 77.48, "beta": 76.43, "gamma": 60.46}, "sites": [["Mg", "1a", 0, 0, 0], ["Mn", "1a", 0.3168, 0.3637, 0.3424], ["Mn", "1a", 0.7647, 0.7216, 0.7192], ["P", "1a", 0.417, 0.3193, 0.9193], ["P", "1a", 0.9649, 0.9609, 0.4084], ["O", "1a", 0.0877, 0.8361, 0.2332], ["O", "1a", 0.1104, 0.6151, 0.91], ["O", "1a", 0.1585, 0.6948, 0.5344], ["O", "1a", 0.374, 0.0601, 0.877], ["O", "1a", 0.5248, 0.2283, 0.0946], ["O", "1a", 0.6334, 0.0031, 0.4791], ["O", "1a", 0.7012, 0.3326, 0.8011], ["O", "1a", 0.9635, 0.2624, 0.394]]}}, "notes_on_the_results": {"notes": ["DFT reaches this structure both by itself and after a learned potential has taken the relaxation's first steps. No distortion of lower symmetry was looked for, except any that an order of spins or orbitals brings, so the crystal may be unstable against one.", "The crystal's relaxation moved far from the starting structure.", "Through its 5 O, Mg shares an edge with 1 P, and corners with 4 Mn and 3 P. Through its 5 O, Mn1 shares an edge with 1 P, and corners with 2 Mg, 3 Mn (Mn–O–Mn 116 to 122°) and 3 P. Through its 5 O, Mn2 shares corners with 2 Mg, 3 Mn (Mn–O–Mn 116 to 122°) and 5 P. Through its 4 O, P1 shares an edge with 1 Mg, and corners with 2 Mg and 3 Mn. Through its 4 O, P2 shares an edge with 1 Mn, and corners with 1 Mg and 5 Mn.", "Another structure of this formula, one from the Materials Project in space group P-1, lies 3 meV per atom below the crystal, which counts as a tie, and its volume is about 5% smaller.", "Occupations of the d shells' natural orbitals, out of 1 for each spin, with U = 1.7 eV on Mn: Mn1, majority 1.00 × 3, 0.99 × 2 and minority 0.09, 0.06, 0.03 × 2, 0.02; Mn2, majority 1.00 × 3, 0.99 × 2 and minority 0.09, 0.06, 0.03, 0.02 × 2.", "The band gap is direct, at Γ. Both edges of the gap belong to the spin of the positive moments."]}, "run_times": {"relaxation_and_ground_state": ["The learned potential PET-OMat, first guess at the structure, which DFT may not use (13 atoms): 16 s on 4 vCPUs (AMD EPYC).", "r²SCAN+U single point, 26 runs (spin-polarised): from 6 s (26 atoms, 24 k-points, light settings) to 35 s (26 atoms, 144 k-points) on 16 vCPUs, summing to 5.8 min.", "r²SCAN+U single point, 6 runs (13 atoms, spin-polarised): from 14 s (48 k-points, light settings) to 32 s (60 k-points) on 4 vCPUs, summing to 1.8 min.", "r²SCAN+U relaxation, 3 runs (13 atoms, spin-polarised): from 8 s (48 k-points, 2 steps) to 16 s (32 k-points, 12 steps) on 16 vCPUs (AMD EPYC), summing to 40 s.", "r²SCAN+U single point with band energies, 2 runs (13 atoms, 288 k-points, spin-polarised): 70 s (bands at 203 k-points) and 93 s (bands at 7 k-points) on 16 vCPUs (Intel Xeon).", "Together these used 2.6 vCPU-hours."]}}